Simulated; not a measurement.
{"formula": "YbS", "space_group": "Fm-3m", "property": "the gap, split-off energies, and Rashba and valley splittings of an insulator", "method": {"name": "a study of the band edges with spin–orbit coupling, starting from the crystal as relaxed in HSE06", "program": "dft", "settings": {"functional": "r2SCAN"}, "run_in": "r²SCAN with spin–orbit coupling", "as_run": ["The DFT code calculated the crystal again in r²SCAN with spin–orbit coupling, self-consistently and with no atom moved."], "in_general": "The DFT code finds the band edges self-consistently with spin–orbit coupling, on the ground state's structure. A Rashba or other linear coefficient is half the slope at which the spins' branches part, from where time reversal joins them. In r²SCAN, split-off energies lie typically 5% under the measurements in Carrier and Wei (arXiv:cond-mat/0403409). One giant Rashba splitting matches Sakano's photoemission (arXiv:1205.3005). The gaps are too narrow. The DFT code gives the levels and spins. Our own scripts take their differences and slopes, and take the crystal field out of a split-off energy by Hopfield's model."}, "notes": ["The DFT code calculated the crystal again in r²SCAN with spin–orbit coupling, self-consistently and with no atom moved."], "structure": {"cell": {"a": 5.708}, "sites": [["Yb", "4a", 0, 0, 0], ["S", "4b", 0.5, 0.5, 0.5]], "relaxed_in": "HSE06", "starting_structure": "a measured one from the Crystallography Open Database"}, "values": {"band_gap_with_spin–orbit_coupling_in_r²SCAN_in_eV": 0, "split-off_energy_of_the_valence_edge_in_r²SCAN_in_eV": null, "spin_splitting_at_the_valence_edge_in_r²SCAN_in_meV": null, "linear_coefficient_of_the_valence_edge's_spin_splitting_in_r²SCAN_in_eV_Å": null, "share_of_Rashba's_pattern_in_the_valence_edge's_spins_in_r²SCAN_in_%": null, "share_of_the_valence_edge's_spins_on_one_axis_in_r²SCAN_in_%": null, "overall_share_of_the_valence_edge's_spins_on_one_axis_in_r²SCAN_in_%": null, "split-off_energy_of_the_conduction_edge_in_r²SCAN_in_eV": null, "spin_splitting_at_the_conduction_edge_in_r²SCAN_in_meV": null, "linear_coefficient_of_the_conduction_edge's_spin_splitting_in_r²SCAN_in_eV_Å": null, "share_of_Rashba's_pattern_in_the_conduction_edge's_spins_in_r²SCAN_in_%": null, "share_of_the_conduction_edge's_spins_on_one_axis_in_r²SCAN_in_%": null, "overall_share_of_the_conduction_edge's_spins_on_one_axis_in_r²SCAN_in_%": null, "valley_splitting_of_the_valence_edge_in_r²SCAN_in_meV": null}, "notes_on_the_results": {"notes": ["Band gap with the coupling: none, or under 0.05 eV, against none without it. So the crystal has no band edges to tell of in this functional."]}, "run_times": {"this_calculation": ["r²SCAN single point (2 atoms, 6×6×6 k-mesh): 1 s on 4 vCPUs (Intel Xeon).", "r²SCAN+SOC single point with band energies (2 atoms, 8×8×8 k-mesh, with a search for the band edges over many further k-points): 9 s on 4 vCPUs (Intel Xeon).", "Together these used 40 vCPU-seconds."]}}